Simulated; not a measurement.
{"formula": "PuO3", "space_group": "Pm-3m", "property": "band gap", "method": {"name": "HSE06, without phonons or spin–orbit coupling", "program": "The DFT code, with its own PAW data", "known_error": "We have no test on such magnets, and in our tests on four magnetic dioxides of actinides HSE06 missed the measured gap by 0.3 eV on average."}, "notes": ["HSE06 with spin–orbit coupling isn't set up here for magnets.", "Spin–orbit coupling, which is left out, splits a partly filled f shell, and may change this gap markedly.", "The remaining notes are on the crystal's structure and ground state.", "A partly filled 5f shell has several states in r²SCAN, and a calculation can end in one that is up to 0.1 eV per atom above the lowest, with another gap and another ranking of the magnetic orders.", "r²SCAN can give a metal moments that are too large, or that the real one lacks, and can choose the wrong order."], "caution": "The crystal's structure or ground state is in some doubt; see the notes after the results.", "values": {"band_gap_eV": 0.44, "gap_type": null, "least_direct_gap_eV": null, "band_gap_with_spin_orbit_eV": null}, "structure": {"cell": {"a": 4.091}, "sites": [["Pu", "1a", 0, 0, 0], ["O", "3d", 0.5, 0, 0]], "relaxed_in": "r²SCAN", "starting_structure": "a guess, made by putting other elements into another crystal's structure, and relaxing or resizing it with learned potentials"}, "ground_state": {"method": "r²SCAN", "program": "dft", "energy_above_hull_meV_per_atom": 231, "band_gap_eV": 0.0, "band_gap_with_spin_orbit_eV": 0.0, "magnetic_order": "ferromagnetic"}, "notes_on_the_results": {"notes": ["By itself the majority spin has a gap of 0.44 eV, and the minority spin one of 3.06.", "The band edges were sought over the whole zone, but the least direct gap wasn't.", "HSE06's state is the lowest that the DFT code found in a search among other orbitals, spin states and valences, in the ground state's cell and magnetic order.", "It lies 49 meV per atom below the state that HSE06 reaches without a search, which has no gap.", "Its electrons have less symmetry than the structure, which wasn't relaxed in that state.", "A distortion would probably widen the gap.", "The search can miss a lower state, and doesn't try orders of the charges or orbitals that need a larger cell.", "The gap is from a k-mesh of 250 points, and changes by under 1% on one of 637.", "The remaining notes are on the crystal's structure and ground state.", "The ground state's moments on plutonium are the spins alone, without the orbital moments that spin–orbit coupling brings. The real moments on plutonium, and their order, may be quite different, or they may vanish.", "r²SCAN puts the filled 5f levels of plutonium too high and the empty ones too low, which can close a gap, and then makes its magnetic order unreliable. Such salts are usually insulators, so the real crystal may well have a gap."]}, "run_times": {"this_property": ["HSE06 single point (4 atoms, 250 k-points, spin-polarised): 23 s on 16 vCPUs (Intel Xeon).", "HSE06 search for a lower state of the electrons (4 atoms, 250 k-points, spin-polarised): 8.4 min on 16 vCPUs (Intel Xeon).", "HSE06 single point with a search for the band edges (4 atoms, 250 k-points, spin-polarised): 21 s on 16 vCPUs (Intel Xeon).", "HSE06 single point with a search for the band edges, on a denser k-mesh (4 atoms, 637 k-points, spin-polarised): 58 s on 16 vCPUs (Intel Xeon).", "Together these used 2.7 vCPU-hours."]}}